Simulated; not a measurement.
{"formula": "Sr2CoWO6", "space_group": "P-1", "property": "surface energy and band edges", "of": {"face": "(0 1 -2)", "termination": "O, with O at 0.36 Å beneath it as cut"}, "method": {"name": "r²SCAN+U (U = 2.3 eV on Co and 3 eV on W) on a slab", "program": "dft", "known_error": "Magnets with a gap are untested, and on ten faces of other crystals ionisation energies were on average 0.8 eV too low in r²SCAN and 0.4 eV off in HSE06, and up to 1.7 and 1.1 too low. No slab in those tests had a U."}, "notes": ["The slab was started in the crystal's magnetic order, and no other was tried at the face.", "The band edges are the crystal's own, and leave out the face's states in the gap.", "The moments are sizes, for each element's outermost atoms, however deep those lie. Each is within a sphere whose radius is about 0.4 of its atom's shortest bond, so a change in that bond at the face changes the value by that alone.", "The cut isn't flat, but goes round some atoms.", "The cut breaks 26.9 Sr–O (2.52 to 3.02 Å) and 9.0 Co–O (2.08 to 2.09 Å) bonds per nm², for the two new faces together.", "The slab is bare and stoichiometric. A learned potential (PET-OMat) chose its cut and starting positions, from which r²SCAN+U relaxed it, with its middle held. A reconstruction may have been missed.", "The values leave out spin–orbit coupling.", "The remaining notes are on the crystal's structure and ground state.", "The crystal's structure is within 0.1 Å of space group C2/m.", "In our tests on oxides, the gap in r²SCAN with a U missed measured ones by 0.5 eV on average, and was about as often too wide as too narrow.", "r²SCAN+U can choose the wrong magnetic order, or give one to a crystal that really has none.", "With a U, an order of the d orbitals can distort a crystal far more than it really does."], "caution": "Some of these results are doubtful; see the notes after them.", "structure": {"cell": {"a": 5.595, "b": 5.601, "c": 5.607, "alpha": 119.5, "beta": 90.37, "gamma": 119.93}, "sites": [["Sr", "2i", 0.2517, 0.4986, 0.7463], ["Co", "1a", 0, 0, 0], ["W", "1f", 0.5, 0, 0.5], ["O", "2i", 0.2243, 0.9924, 0.7031], ["O", "2i", 0.2674, 0.9499, 0.2039], ["O", "2i", 0.2888, 0.5213, 0.2874]], "relaxed_in": "r²SCAN+U (U = 2.3 eV on Co and 3 eV on W)", "starting_structure": "a calculated one from the Materials Project", "slab": {"atoms": 120, "thickness_A": 16.8, "surface_cell": {"a": 5.6, "b": 15.93, "gamma": 89.8}}}, "values": {"surface_energy_J_per_m2": 1.1, "ionisation_energy_eV": 5.88, "electron_affinity_eV": 3.35, "gap_at_face_eV": 2.29, "filled_surface_states_above_valence_top_eV": 0.24, "tensile_surface_stress_averaged_over_directions_N_per_m": 0.4, "outer_atoms_move_out_from_slab_middle_A": {"O": -0.2}, "moment_within_spheres_of_topmost_atoms_μB": {"Co": 2.46}, "their_moment_within_spheres_in_the_crystal_μB": {"Co": 2.62}}, "ground_state": {"method": "r²SCAN+U", "program": "dft", "energy_above_hull_meV_per_atom": 0, "magnetic_order": "antiferromagnetic"}, "notes_on_the_results": {"notes": ["A calculation of the band edges in HSE06 failed.", "The surface stress isn't converged with thickness: a thinner slab gives -0.1 N/m.", "In the slab's middle, the orbitals that have a U started from the crystal's own filling. Near its faces they went on from a thinner slab's, which had started from that too. The free atoms were slightly shaken. Some or all of the outer Co ions ended in another filling than the crystal's. The outer ions' other fillings weren't searched, and one may lie lower.", "The remaining notes are on the crystal's structure and ground state.", "The crystal's relaxation began in space group I4/m with 10 atoms in the primitive cell, and didn't keep that symmetry."]}, "run_times": {"this_property": ["The learned potential PET-OMat, first guess at the structure, which DFT may not use (20 atoms): 7 s on 4 vCPUs (Intel Xeon).", "The learned potential PET-OMat, screening and relaxations of candidate slabs, 4 runs (at most 96 atoms): from 92 s (1 face) to 6.2 min (12 faces) on 16 vCPUs, summing to 13 min.", "r²SCAN+U relaxation in a fixed cell, 9 runs (spin-polarised): from 50 s (20 atoms, 72 k-points, 5 steps) to 8.9 min (120 atoms, 6 k-points, cell with vacuum, 8 steps) on 16 vCPUs (AMD EPYC), summing to 43 min.", "r²SCAN+U single point, 12 runs (spin-polarised): from 19 s (20 atoms, 72 k-points) to 7.0 min (120 atoms, 12 k-points, cell with vacuum) on 16 vCPUs (AMD EPYC), summing to 29 min.", "r²SCAN+U single point with band energies, 4 runs (spin-polarised): from 15 s (20 atoms, 32 k-points, bands at 1 k-point) to 12 min (120 atoms, 12 k-points, bands at 22 k-points, cell with vacuum) on 16 vCPUs (AMD EPYC), summing to 29 min.", "HSE06 single point (20 atoms, 32 k-points, spin-polarised): 1.7 min on 16 vCPUs (AMD EPYC).", "HSE06 single point, with its SCF unconverged, 4 runs (80 atoms, spin-polarised, cell with vacuum): from 11 min (6 k-points) to 23 min (3 k-points) on 32 vCPUs (AMD EPYC), summing to 63 min.", "HSE06 single point, unfinished (60 atoms, 6 k-points, spin-polarised, cell with vacuum): 6.7 h on 16 vCPUs (AMD EPYC).", "Together these used 172 vCPU-hours.", "These runs were for 3 cuts of its faces together."]}}